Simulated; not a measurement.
{"material": "amorphous SiO₂/largely crystalline HfO₂ with an oxide layer of 75% La and 25% Tl", "family": "dipole layers between amorphous silica and largely crystalline hafnia", "design": {"dopant": "Tl", "codopant": "La", "share": 75}, "added_cations_1e14_per_cm2": {"La": 5.44, "Tl": 1.81}, "method": "Learned potentials made this structure. NEP89 quenched the two films, and PET-MAD relaxed them, and then, with every mass set to 25 u, melted the middle of the stack at 5000 K, held it at 3200 K for 4.5 ps, cooled it to 1400 K in 9 ps and then to 100 K, and relaxed it. r²SCAN at 500 eV (PAW, Γ point, dipole correction) then relaxed it for up to 12 steps, towards 0.12 eV/Å. Atoms tagged 0 stayed where the potentials put them, and those tagged 2 moved as one body. The undoped stacks' and crystalline oxides' values were calculated beforehand in the DFT code, with the same PAW files. A threshold shift is the vacuum step of a blank, which is the same stack with a layer of HfO₂, less this stack's.", "check_against_measurements": "This method missed its check: for six elements, differences between mean shifts were 0.32 V off, where 0.25 was allowed and predicting no change gives 0.44. That supports a large change's direction, and not its size. The other quantities are unchecked. No measured shift was compared for Tl.", "limits": "There is no silicon channel, gate metal or fixed charge, and the layer was put at the interface by hand. The potentials have no explicit long-range electrostatics. PET-MAD's energies favour large dipoles more than r²SCAN's do, so it probably exaggerates differences between layers. The slab's free faces can set its gap. The melt's height is fixed by an assumed volume for each oxide, which the added thickness mostly repeats.", "note": "This is one small glass. Its step scatters from glass to glass by 0.6 to 1.2 V, depending on the layer, so only the mean of many is a prediction. A state's shares are as the DFT code divides it among the atoms, and another division would give other shares.", "zero_of_the_shifts": "The blank only adds HfO₂ to HfO₂, which should shift nothing, yet its vacuum step lies 0.26 ± 0.05 V from that of the stack with no layer, for an unknown cause. So the zero of these shifts is unsure by about that much, and those from the blank were mostly more negative than the measured ones.", "threshold_shift_of_all_cells_V": {"mean": -0.825, "standard_error": 0.069, "cells": 127, "mean_from_the_stack_with_no_layer": -0.556}, "r2SCAN": {"vacuum_step_hafnia_less_silica_eV": -0.703, "slab_gap_eV": 4.212, "highest_filled_state_shares": {"O": 0.65, "Si": 0.01, "Hf": 0.03, "La": 0.02, "Tl": 0.3}, "lowest_empty_state_shares": {"O": 0.39, "Si": 0.02, "Hf": 0.06, "La": 0.36, "Tl": 0.18}, "threshold_shift_V": -1.159, "largest_force_left_eV_per_angstrom": 0.222, "dopants": {"La": {"effective_coordination_number": 5.52, "oxygen_bond_angstrom": 2.43, "share_of_its_oxygens_on_Si": 0.46, "share_of_its_oxygens_on_Hf": 0.58}, "Tl": {"effective_coordination_number": 4.31, "oxygen_bond_angstrom": 2.737, "share_of_its_oxygens_on_Si": 0.82, "share_of_its_oxygens_on_Hf": 0.27}}, "Si_O_Si_bridges": 42, "oxygens_on_one_Si": 12, "O_O_bonds": 0}, "structure_from_the_learned_potentials": {"cell_angstrom": [10.5, 10.5, 29.0], "elements": "O O O O Si O Si O O O O O Si O O Si Si Si O Si Si O O O Si O Si O O Si O O O Si O O O O O Si Si O O Si O O O O O Si Si O O O O O O Si Si O Si O O O Si Si O O Si O O Si O Hf Hf O O O O O O O O O O O O Hf O O Hf Hf O O O Hf Hf O O Hf O Hf Hf O Hf Hf Hf Hf O O Hf O Hf O O O O O O O O O O Hf O O O O Hf Hf Hf Hf O O O O Hf O Hf O O Hf O O La Tl O Tl O La La O O La O O La O La O O O", "tags": "010011110010000101000110111100010010000011101100100010111111000110101101212112222211122112221222111211121121112222121111211121222112122222212111111111111111111111", "positions_angstrom": [[7.958, 3.794, 7.5], [7.775, 0.487, 9.899], [5.118, 6.359, 5.2], [9.864, 5.05, 5.949], [2.852, 9.766, 9.392], [0.84, 2.922, 9.69], [3.241, 5.66, 12.442], [6.276, 8.851, 9.949], [9.252, 0.925, 7.651], [0.346, 1.408, 5.518], [4.176, 6.638, 13.342], [6.62, 9.999, 7.513], [1.799, 3.466, 8.462], [5.679, 4.941, 7.288], [5.818, 0.955, 5.34], [1.354, 7.858, 11.144], [1.825, 1.175, 6.195], [7.002, 9.977, 10.917], [1.164, 7.209, 6.406], [4.845, 2.131, 5.891], [5.746, 4.946, 5.656], [5.962, 3.789, 9.543], [4.455, 2.349, 11.095], [1.703, 10.051, 6.201], [0.988, 1.402, 10.337], [4.19, 4.928, 11.305], [8.981, 7.836, 12.085], [8.497, 6.994, 13.344], [5.318, 7.782, 7.529], [0.31, 5.913, 6.98], [3.46, 8.271, 5.854], [1.057, 1.5, 11.928], [8.858, 8.914, 8.68], [5.643, 9.071, 8.462], [2.514, 9.01, 10.859], [2.117, 8.838, 8.28], [7.311, 4.863, 5.191], [4.976, 3.59, 5.139], [1.847, 2.175, 7.483], [2.095, 8.552, 6.681], [9.583, 7.554, 9.251], [7.694, 4.205, 14.828], [5.98, 0.342, 11.837], [9.296, 1.217, 6.021], [0.139, 8.304, 12.194], [3.272, 3.76, 9.111], [4.357, 10.012, 8.78], [9.771, 6.56, 8.006], [8.818, 7.073, 10.615], [6.4, 3.652, 7.972], [5.002, 7.804, 5.929], [8.697, 2.614, 5.445], [0.607, 7.644, 9.757], [8.28, 0.032, 5.472], [10.341, 0.332, 9.884], [6.132, 2.78, 13.114], [2.095, 6.536, 11.64], [9.038, 0.035, 8.974], [5.149, 1.667, 12.393], [2.424, 4.736, 13.486], [6.719, 10.214, 5.876], [3.318, 1.574, 5.618], [5.481, 2.404, 7.401], [6.248, 2.105, 15.678], [7.132, 2.701, 14.446], [8.514, 4.124, 6.003], [2.341, 0.756, 9.683], [6.064, 8.851, 5.251], [4.459, 3.723, 10.236], [8.067, 9.206, 11.885], [1.253, 4.799, 7.713], [3.741, 9.352, 16.501], [6.399, 2.341, 22.037], [9.031, 9.371, 19.737], [7.863, 2.338, 23.43], [2.775, 9.64, 17.858], [10.246, 5.873, 18.324], [1.145, 5.841, 22.04], [1.146, 9.346, 22.037], [1.148, 2.344, 22.047], [9.121, 9.354, 21.839], [3.91, 7.595, 23.796], [7.836, 0.478, 19.458], [0.736, 7.271, 16.364], [4.574, 4.735, 15.532], [6.716, 4.086, 23.859], [3.873, 9.355, 21.841], [1.242, 0.577, 18.646], [7.676, 2.575, 18.033], [3.908, 4.093, 23.807], [5.286, 7.589, 22.33], [7.868, 5.838, 23.429], [10.367, 2.14, 18.306], [1.471, 7.594, 23.849], [9.124, 2.342, 21.848], [5.28, 0.591, 22.329], [6.355, 4.065, 18.622], [7.736, 4.077, 20.109], [2.299, 5.745, 17.994], [0.03, 0.594, 22.332], [5.031, 0.671, 20.194], [6.248, 7.408, 17.905], [4.074, 9.37, 19.704], [6.721, 7.589, 23.855], [3.642, 5.879, 19.682], [6.499, 0.766, 17.671], [7.868, 9.343, 23.426], [3.734, 2.34, 19.713], [10.319, 0.59, 20.238], [2.565, 0.555, 20.04], [2.618, 5.841, 23.426], [6.395, 9.34, 22.04], [2.616, 2.342, 23.434], [9.156, 4.093, 23.803], [2.546, 4.082, 19.87], [1.464, 0.591, 23.858], [7.096, 7.221, 16.1], [5.046, 7.567, 20.182], [2.59, 7.697, 19.652], [10.266, 4.056, 20.088], [9.155, 0.59, 23.804], [0.03, 9.392, 18.299], [5.047, 4.043, 20.216], [8.836, 5.857, 19.74], [6.713, 0.591, 23.855], [5.744, 9.391, 18.409], [3.906, 0.594, 23.803], [1.467, 4.095, 23.861], [0.033, 7.594, 22.327], [8.876, 2.297, 19.717], [1.012, 7.509, 18.371], [0.032, 4.091, 22.335], [7.862, 7.755, 19.282], [9.123, 5.844, 21.843], [9.16, 7.595, 23.796], [3.875, 5.839, 21.843], [2.617, 9.346, 23.424], [3.873, 2.346, 21.848], [5.28, 4.088, 22.334], [4.712, 0.161, 16.402], [6.397, 5.837, 22.044], [1.031, 4.043, 18.399], [10.266, 7.569, 20.191], [7.998, 0.118, 16.653], [9.721, 1.872, 15.97], [6.92, 9.703, 14.654], [5.107, 5.736, 18.274], [0.251, 3.757, 12.786], [4.446, 7.88, 16.764], [6.221, 5.986, 14.297], [3.908, 2.51, 15.777], [4.041, 1.235, 13.485], [5.048, 2.489, 18.1], [2.009, 0.028, 13.566], [1.332, 1.269, 15.228], [2.868, 9.05, 15.176], [2.846, 6.338, 15.547], [8.393, 1.758, 14.123], [9.312, 5.934, 16.07], [2.36, 2.288, 18.032], [0.264, 4.079, 16.445], [7.653, 5.562, 18.023]]}, "structure_after_r2SCAN": {"cell_angstrom": [10.5, 10.5, 29.0], "elements": "O O O O Si O Si O O O O O Si O O Si Si Si O Si Si O O O Si O Si O O Si O O O Si O O O O O Si Si O O Si O O O O O Si Si O O O O O O Si Si O Si O O O Si Si O O Si O O Si O Hf Hf O O O O O O O O O O O O Hf O O Hf Hf O O O Hf Hf O O Hf O Hf Hf O Hf Hf Hf Hf O O Hf O Hf O O O O O O O O O O Hf O O O O Hf Hf Hf Hf O O O O Hf O Hf O O Hf O O La Tl O Tl O La La O O La O O La O La O O O", "tags": "010011110010000101000110111100010010000011101100100010111111000110101101212112222211122112221222111211121121112222121111211121222112122222212111111111111111111111", "positions_angstrom": [[7.958, 3.794, 7.5], [7.748, 0.473, 9.87], [5.118, 6.359, 5.2], [9.864, 5.05, 5.949], [2.861, 9.769, 9.382], [0.855, 2.919, 9.701], [3.266, 5.632, 12.223], [6.309, 8.785, 9.915], [9.252, 0.925, 7.651], [0.346, 1.408, 5.518], [4.22, 6.666, 13.021], [6.62, 9.999, 7.513], [1.799, 3.466, 8.462], [5.679, 4.941, 7.288], [5.818, 0.955, 5.34], [1.429, 7.851, 11.046], [1.825, 1.175, 6.195], [7.032, 9.914, 10.876], [1.164, 7.209, 6.406], [4.845, 2.131, 5.891], [5.746, 4.946, 5.656], [5.99, 3.741, 9.533], [4.41, 2.173, 10.892], [1.703, 10.051, 6.201], [0.994, 1.387, 10.344], [4.224, 4.784, 11.219], [9.113, 7.846, 12.024], [8.696, 6.999, 13.286], [5.318, 7.782, 7.529], [0.31, 5.913, 6.98], [3.46, 8.271, 5.854], [1.112, 1.458, 11.931], [8.858, 8.914, 8.68], [5.643, 9.071, 8.462], [2.575, 9.015, 10.843], [2.117, 8.838, 8.28], [7.311, 4.863, 5.191], [4.976, 3.59, 5.139], [1.847, 2.175, 7.483], [2.095, 8.552, 6.681], [9.591, 7.565, 9.229], [7.814, 4.32, 14.196], [5.942, 0.191, 11.774], [9.296, 1.217, 6.021], [0.267, 8.293, 12.158], [3.297, 3.74, 9.024], [4.357, 10.012, 8.78], [9.771, 6.56, 8.006], [8.89, 7.034, 10.599], [6.4, 3.652, 7.972], [5.002, 7.804, 5.929], [8.697, 2.614, 5.445], [0.604, 7.755, 9.7], [8.28, 0.032, 5.472], [10.315, 0.35, 9.903], [6.142, 2.678, 12.774], [2.152, 6.462, 11.332], [9.035, 0.038, 8.976], [5.106, 1.538, 12.213], [2.409, 4.806, 13.306], [6.719, 10.214, 5.876], [3.318, 1.574, 5.618], [5.481, 2.404, 7.401], [6.693, 2.159, 15.278], [7.343, 2.772, 13.914], [8.514, 4.124, 6.003], [2.306, 0.743, 9.624], [6.064, 8.851, 5.251], [4.469, 3.605, 10.149], [8.174, 9.189, 11.797], [1.253, 4.799, 7.713], [4.098, 9.168, 16.08], [6.695, 2.171, 21.591], [9.347, 9.228, 19.316], [8.16, 2.169, 22.984], [3.035, 9.25, 17.368], [10.538, 5.754, 17.887], [1.442, 5.671, 21.594], [1.442, 9.176, 21.591], [1.445, 2.174, 21.601], [9.418, 9.184, 21.393], [4.206, 7.425, 23.35], [8.079, 0.304, 19.209], [0.979, 7.197, 15.936], [4.846, 4.686, 15.092], [7.012, 3.917, 23.413], [4.169, 9.186, 21.395], [1.483, 0.435, 17.806], [7.965, 2.366, 17.71], [4.204, 3.923, 23.361], [5.582, 7.42, 21.884], [8.164, 5.668, 22.983], [10.644, 2.028, 17.894], [1.767, 7.424, 23.403], [9.42, 2.172, 21.402], [5.576, 0.422, 21.883], [6.668, 3.902, 18.274], [8.027, 3.926, 19.741], [2.572, 5.613, 17.561], [0.326, 0.424, 21.886], [5.325, 0.512, 19.7], [6.53, 7.204, 17.586], [4.245, 9.178, 19.282], [7.017, 7.419, 23.409], [3.914, 5.683, 19.262], [6.643, 0.541, 17.641], [8.165, 9.173, 22.98], [3.934, 2.176, 19.249], [10.605, 0.431, 19.767], [2.848, 0.392, 19.297], [2.914, 5.671, 22.98], [6.692, 9.171, 21.594], [2.913, 2.173, 22.988], [9.452, 3.923, 23.357], [2.791, 3.914, 19.432], [1.76, 0.421, 23.412], [7.44, 7.153, 15.816], [5.312, 7.35, 19.743], [2.851, 7.505, 19.29], [10.547, 3.912, 19.64], [9.451, 0.421, 23.358], [0.283, 9.213, 17.854], [5.304, 3.884, 19.795], [9.143, 5.699, 19.312], [7.009, 0.422, 23.409], [5.943, 9.139, 18.082], [4.202, 0.424, 23.357], [1.764, 3.925, 23.415], [0.329, 7.424, 21.881], [9.213, 2.126, 19.348], [1.296, 7.388, 17.964], [0.328, 3.921, 21.889], [8.155, 7.591, 18.89], [9.419, 5.674, 21.397], [9.456, 7.425, 23.35], [4.172, 5.669, 21.397], [2.913, 9.176, 22.978], [4.169, 2.176, 21.402], [5.576, 3.918, 21.888], [5.0, 0.035, 16.13], [6.693, 5.667, 21.598], [1.273, 3.905, 17.9], [10.563, 7.424, 19.762], [8.085, -0.084, 16.471], [9.458, 1.772, 15.79], [7.002, 9.593, 14.52], [5.376, 5.529, 17.847], [0.098, 3.791, 12.536], [4.85, 7.705, 16.2], [6.329, 6.113, 13.992], [4.382, 2.505, 15.455], [3.994, 1.19, 13.334], [5.365, 2.316, 17.725], [1.903, -0.062, 13.623], [1.101, 0.577, 15.682], [3.23, 8.993, 14.724], [3.011, 6.242, 15.194], [8.675, 1.921, 13.579], [9.542, 5.889, 15.613], [2.678, 2.273, 17.461], [0.37, 3.924, 16.011], [7.933, 5.38, 17.629]]}, "run_times": ["melt and quench of 2 cells with the learned potential PET-MAD, 64 runs (162 atoms): 4,202 to 8,250 s each on 4 vCPUs (AMD EPYC).", "r²SCAN relaxation, 127 runs (162 atoms): 141 to 1,299 s each on 16 vCPUs (AMD EPYC, Intel Xeon).", "HSE06 single point, 4 runs (162 atoms): 503 to 770 s each on 16 vCPUs (AMD EPYC, Intel Xeon)."]}